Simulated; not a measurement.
{"formula": "KAuI3", "space_group": "P2_1/c", "property": "Bader charges", "method": {"name": "r²SCAN+rVV10, with Bader's analysis of the density", "program": "our DFT code", "known_error": "In our tests on over 100 crystals, our DFT code's and VASP's mean charges of an element differed by 0.01 e in the median, and by about 0.3 e at most, in perchlorates, where our DFT code's match a calculation with all the electrons."}, "notes": ["Sites are numbered by element in the order of the structure's list, and are given only where an element's atoms differ by 0.05 e or more.", "A Bader charge is not an oxidation state: in a salt it's usually smaller, and in an alloy it also counts how the atoms share the space.", "Our own script averages the atoms' charges, and gives any maximum of the density on a bond between two like atoms of a non-metal or metalloid to those atoms.", "The values leave out spin–orbit coupling.", "The remaining notes are on the crystal's structure and ground state.", "With spin–orbit coupling a gap in r²SCAN+rVV10 is usually too narrow, so it needn't be nearer the real one than the gap without."], "caution": "The crystal's structure or ground state is in some doubt; see the notes after the results.", "values": {"mean_charges_e": {"K": 0.85, "Au": 0.07, "I": -0.3}, "charges_of_unlike_sites_e": {"Au1": 0.02, "Au2": 0.11, "I1": -0.3, "I2": -0.35, "I3": -0.27}, "mean_basin_volumes_Å3": {"K": 22.9, "Au": 24.4, "I": 46.6}}, "structure": {"cell": {"a": 7.21, "b": 9.223, "c": 13.243, "beta": 121}, "sites": [["K", "4e", 0.1865, 0.1176, 0.7482], ["Au", "2a", 0, 0, 0], ["Au", "2d", 0.5, 0, 0.5], ["I", "4e", 0.1655, 0.1628, 0.4658], ["I", "4e", 0.2641, 0.6555, 0.4644], ["I", "4e", 0.3422, 0.5067, 0.7652]], "relaxed_in": "r²SCAN+rVV10", "starting_structure": "a measured one from the Crystallography Open Database"}, "ground_state": {"method": "r²SCAN+rVV10", "program": "our DFT code", "energy_above_hull_meV_per_atom": 0, "magnetic_order": "none"}, "notes_on_the_results": {"notes": ["The remaining notes are on the crystal's structure and ground state.", "The ground state's band edges weren't searched for again with spin–orbit coupling, so its gap with that may be too wide.", "In our tests on compounds of Rh, Ir, Pd, Pt or Au with oxygen or a halogen, so narrow a gap in r²SCAN+rVV10 was typically 45 to 65% narrower than HSE06's, which may itself be too wide."]}, "run_times": {"this_property": ["Our DFT code, r²SCAN+rVV10 single point with Bader charges (20 atoms, 48 k-points): 34 s on 16 vCPUs (AMD EPYC)."]}}